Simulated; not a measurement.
{"formula": "Cu2CdGeSe2S2", "space_group": "Fmm2", "property": "point defect", "of": {"defect": "Al on Ge's site"}, "method": {"name": "HSE06 supercell at one k-point, with the atoms held where r²SCAN left them after a search in PBEsol, and corrected for its size", "program": "VASP 6.6.1, with our DFT code for the band gap and the permittivities, and pydefect 0.10.1 for the correction"}, "notes": ["Charges from +1 to −1 were calculated, in a supercell of 48 atoms whose images lie 10.4 Å apart. There, at one mean-value k-point, away from Γ, VASP relaxed eight defect structures with PBEsol, and then, with r²SCAN, the best at each charge that the defect held. A relaxation stops, often at its first step in the second functional, once it is predicted to gain under 4 meV more in the first or 8 meV in the second, and that gain is counted. One that runs out of steps may have up to 50 meV left. The size correction (after Kumagai and Oba) uses a static permittivity of 11.3 to 11.8 by axis, from our DFT code's perturbation theory with r²SCAN. That functional gives this crystal a direct gap of only 0.48 eV, so the permittivity is a rough one, from a coarse k-mesh that avoids the points of high symmetry.", "Only the nearest neighbours are listed, so longer bonds may be left out.", "A shallow level's depth isn't the hybrid's own, since the model takes its mass and permittivity from the study in r²SCAN.", "The remaining notes are on the crystal's structure and ground state.", "r²SCAN puts Cu's and Ag's filled d levels too high, so such a compound's gap is typically 0.6 to 1.1 eV too narrow, and can close."], "caution": "Some of these results are doubtful; see the notes after them.", "structure": {"cell": {"a": 7.944, "b": 7.976, "c": 10.792}, "sites": [["Cu", "8b", 0.25, 0.25, 0], ["Cd", "4a", 0, 0, 0.228], ["Ge", "4a", 0, 0, 0.7329], ["Se", "8c", 0, 0.2324, 0.8714], ["S", "8d", 0.2248, 0, 0.6024]], "relaxed_in": "r²SCAN", "starting_structure": "a calculated one from the Open Quantum Materials Database"}, "values": {"host_band_gap_eV": 1.22, "stable_charges": [0, -1], "transition_levels": [{"charges": "0/-1", "above_valence_band_eV": 0.05, "below_conduction_band_eV": 1.17, "kind": "shallow acceptor"}]}, "ground_state": {"method": "r²SCAN", "program": "our DFT code", "energy_above_hull_meV_per_atom": 16, "magnetic_order": "none"}, "notes_on_the_results": {"notes": ["VASP then ran HSE06 on two of the defect's structures and on the perfect cell, with the atoms held. Those are the states that were stable in r²SCAN or might become so, and the hybrid hasn't tested any other charge. The valence-band top is the perfect cell's highest level, moved by r²SCAN's step from its k-point to the true top, and the gap of 1.2 eV is HSE06's by our DFT code.", "As the Fermi level rises through the gap, the defect's charge goes from 0 to −1. (0/−1) is shallow: no deeper state of its hole was found, and a hydrogen-like model with a calculated band mass of 0.51 free-electron masses binds it by roughly 0.052 eV. No positive state was found to be stable in the gap.", "Counting from the valence-band top, the study from r²SCAN's energies, in the same gap, has (0/−1) shallow, about 0.052 eV from the valence-band top by a hydrogen-like model.", "At a charge of −1, it has 2 S at 2.26 Å and 2 Se at 2.36 Å, where Ge had 2 S at 2.27 Å and 2 Se at 2.38 Å.", "In HSE06 some of the charge is in a band at a charge of 0, so that state is left out.", "These further numbers aren't settled. A state at a charge of 0 isn't counted, since some of the charge is in a band. If it is counted, then by HSE06's own states, at 0 and −1, (0/−1) lies 0.19 eV above the valence-band top. The energy of so spread a hole depends on the cell. At its one k-point, the perfect crystal's highest filled level lies 0.14 eV below the valence-band top, and the hole gains up to 0.13 eV by exchange with itself."], "on_the_method": {"known_error": "Only two deep acceptors' levels were checked, which were 0.06 and 0.13 eV deeper than measured."}}, "run_times": {"this_property": ["Our DFT code, r²SCAN single point (8 atoms, 4×4×4 k-mesh): 10 s on 4 vCPUs (Intel Xeon).", "Our DFT code, HSE06 single point with band energies (8 atoms, 5×5×5 k-mesh, bands at 2 k-points): 1.7 min on 16 vCPUs (Intel Xeon).", "Our DFT code, r²SCAN single point with band energies (8 atoms, 5×5×5 k-mesh, bands at 4 k-points): 13 s on 4 vCPUs (Intel Xeon).", "Our DFT code, r²SCAN DFPT permittivity and Born charges with their ground state (8 atoms, 4×4×4 k-mesh): 14 min on 4 vCPUs (Intel Xeon).", "Our DFT code, r²SCAN DFPT Γ-point phonons with their ground state (8 atoms, 4×4×4 k-mesh): 67 s on 16 vCPUs (Intel Xeon).", "pydefect, finite-size charge corrections, 8 runs: 2 s each on 4 vCPUs, summing to 16 s.", "Its runs, timed or not, include those on the perfect crystal, and the semilocal search for the defect's structures."]}}